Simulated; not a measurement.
{"material": "amorphous SiO₂/largely crystalline HfO₂ with an oxide layer of Bi, at 10.9×10¹⁴ cations/cm²", "family": "thinner and thicker dipole layers between amorphous silica and largely crystalline hafnia", "design": {"dopant": "Bi", "codopant": null, "share": 50, "cations": 12}, "added_cations_1e14_per_cm2": {"Bi": 10.88}, "method": "Learned potentials made this structure. NEP89 quenched the two films, and PET-MAD relaxed them, and then, with every mass set to 25 u, melted the middle of the stack at 5000 K, held it at 3200 K for 4.5 ps, cooled it to 1400 K in 9 ps and then to 100 K, and relaxed it. r²SCAN at 500 eV (PAW, Γ point, dipole correction) then relaxed it for up to 12 steps, towards 0.12 eV/Å. Atoms tagged 0 stayed where the potentials put them, and those tagged 2 moved as one body. The undoped stacks' and crystalline oxides' values were calculated beforehand in the DFT code, with the same PAW files. A threshold shift is the vacuum step of a blank, which is the same stack with a layer of HfO₂, less this stack's. The blank's layer has as many cations as this one. What HSE06 adds to the blank is taken from a blank with eight. No cell was tested for whether bonds still join the silica to the hafnia.", "check_against_measurements": "At this dose the method failed its check. With La, Al and Y, mean shifts from the blank were 0.37 V off, where predicting no shift gives 0.29, though the three came out in the measured order. From the stack with no layer, which wasn't the check's zero, they were 0.20 V off. The measured values were interpolated or scaled from other doses, and the other elements and quantities are unchecked at this one. No measured shift was compared for Bi.", "limits": "There is no silicon channel, gate metal or fixed charge, and the layer was put at the interface by hand. The potentials have no explicit long-range electrostatics. PET-MAD's energies favour large dipoles more than r²SCAN's do, so it probably exaggerates differences between layers. The slab's free faces can set its gap. The melt's height is fixed by an assumed volume for each oxide, which the added thickness mostly repeats.", "note": "This is one small glass. Its step scatters from glass to glass by 0.6 to 1.2 V, depending on the layer, so only the mean of many is a prediction. A state's shares are as the DFT code divides it among the atoms, and another division would give other shares.", "zero_of_the_shifts": "The blank only adds HfO₂ to HfO₂, which should shift nothing, yet its vacuum step lies 0.41 ± 0.05 V from that of the stack with no layer, for an unknown cause. So the zero of these shifts is unsure by about that much, and those from the blank were mostly more negative than the measured ones.", "threshold_shift_of_all_cells_V": {"mean": -0.987, "standard_error": 0.062, "cells": 127, "mean_from_the_stack_with_no_layer": -0.577}, "r2SCAN": {"vacuum_step_hafnia_less_silica_eV": 0.596, "slab_gap_eV": 3.305, "highest_filled_state_shares": {"Si": 0.0, "O": 0.95, "Hf": 0.05, "Bi": 0.0}, "lowest_empty_state_shares": {"Si": 0.0, "O": 0.42, "Hf": 0.05, "Bi": 0.53}, "threshold_shift_V": -1.335, "largest_force_left_eV_per_angstrom": 0.603, "dopants": {"Bi": {"effective_coordination_number": 3.65, "oxygen_bond_angstrom": 2.199, "share_of_its_oxygens_on_Si": 0.26, "share_of_its_oxygens_on_Hf": 0.55}}, "Si_O_Si_bridges": 44, "oxygens_on_one_Si": 8, "O_O_bonds": 0}, "structure_from_the_learned_potentials": {"cell_angstrom": [10.5, 10.5, 32.0], "elements": "Si O O Si Si Si Si O O Si Si O Si O O O O O O Si O O Si O O O O Si O Si O Si O O O O O O Si O O O Si O Si O Si Si O Si O Si Si O O Si O O O O O O O Si O Si O O O O O O O O O O Hf O O O O O O Hf Hf O Hf Hf Hf Hf O Hf O O Hf Hf Hf O O O O O O Hf Hf O O O O O O O Hf O O Hf O O O O O Hf O Hf O O O O O O O Hf O Hf O Hf Hf O O O Hf O Hf Hf Bi O O Bi Bi O Bi O O O Bi Bi O O Bi O Bi O O O Bi Bi O Bi O O O Bi O O", "tags": "111001111100101010001101100110101000101010111000011100101001101101110101111211211211111112111211211121221121112122111221211122121221121121112211111111111111111111111111111111", "positions_angstrom": [[0.375, 2.515, 12.281], [3.831, 4.237, 10.521], [1.589, 5.764, 11.063], [3.596, 3.694, 6.535], [5.059, 10.08, 8.355], [7.09, 3.488, 12.391], [2.043, 6.081, 12.591], [6.216, 5.36, 16.498], [7.505, 2.063, 13.054], [0.893, 8.766, 13.334], [6.963, 6.134, 8.123], [6.933, 4.547, 8.413], [0.053, 10.378, 10.999], [4.485, 0.013, 5.145], [5.425, 3.525, 12.478], [4.47, 0.942, 7.659], [1.62, 0.015, 10.631], [0.477, 1.61, 7.802], [4.698, 9.013, 7.207], [1.615, 8.083, 6.994], [3.586, 5.512, 12.764], [10.2, 5.718, 9.296], [4.222, 6.594, 6.488], [0.024, 3.769, 11.3], [7.67, 3.566, 10.851], [10.227, 4.294, 7.144], [6.672, 10.283, 8.522], [5.022, 9.782, 11.329], [2.06, 4.69, 16.518], [5.058, 1.201, 6.142], [7.574, 4.658, 13.368], [3.952, 9.093, 5.744], [9.825, 10.326, 9.574], [4.401, 7.62, 5.207], [2.312, 8.982, 5.785], [0.42, 6.954, 6.922], [10.385, 8.016, 14.358], [8.428, 6.353, 7.42], [4.193, 3.045, 9.487], [5.656, 6.439, 7.231], [10.45, 9.135, 12.026], [4.059, 3.789, 8.083], [2.718, 1.017, 11.223], [3.315, 1.788, 9.949], [7.149, 3.222, 9.336], [4.502, 2.638, 5.691], [7.608, 0.792, 7.623], [0.862, 3.185, 7.619], [8.03, 2.126, 8.494], [6.487, 7.177, 10.992], [1.617, 10.023, 14.047], [0.688, 4.752, 10.169], [9.959, 5.845, 7.661], [2.048, 3.235, 6.519], [7.896, 7.4, 11.69], [10.395, 0.1, 8.056], [6.75, 7.125, 9.396], [1.39, 3.783, 9.046], [3.802, 5.15, 5.887], [4.496, 9.786, 9.799], [3.784, 0.08, 12.05], [8.996, 0.065, 7.194], [1.988, 2.131, 12.177], [4.636, 4.762, 11.78], [0.916, 9.347, 7.795], [6.71, 0.659, 13.29], [5.716, 2.537, 9.626], [5.34, 8.211, 11.562], [6.688, 1.162, 6.307], [1.191, 5.388, 13.762], [2.917, 7.122, 7.403], [5.82, 5.759, 11.384], [3.137, 8.046, 23.196], [1.749, 3.419, 22.006], [5.59, 5.528, 19.673], [6.846, 0.308, 26.855], [2.878, 8.851, 18.537], [2.961, 0.171, 17.495], [8.776, 6.084, 25.215], [6.731, 4.097, 22.362], [1.112, 1.95, 16.271], [10.04, 4.044, 24.474], [9.718, 1.567, 21.591], [5.954, 10.277, 21.966], [3.192, 1.656, 21.332], [10.137, 9.326, 22.13], [0.311, 0.096, 20.741], [2.77, 7.139, 21.513], [0.264, 2.503, 23.182], [5.373, 5.884, 25.725], [9.094, 7.256, 23.017], [5.745, 2.362, 23.841], [1.165, 8.212, 17.574], [3.686, 9.476, 25.683], [8.46, 8.251, 21.313], [10.444, 5.942, 23.837], [7.712, 7.662, 24.509], [4.882, 9.467, 18.676], [5.368, 0.94, 14.147], [8.605, 1.939, 16.51], [6.758, 4.886, 26.699], [4.015, 7.202, 18.279], [0.478, 7.585, 24.979], [5.606, 9.927, 25.665], [0.531, 4.994, 20.468], [7.128, 8.776, 22.789], [7.52, 2.751, 24.765], [4.804, 7.714, 21.13], [4.283, 2.85, 22.517], [6.161, 6.368, 23.861], [2.098, 2.548, 24.6], [10.361, 0.936, 18.796], [2.85, 0.619, 24.427], [6.171, 7.955, 25.835], [2.079, 8.652, 20.314], [5.824, 5.822, 21.909], [0.894, 6.381, 21.968], [6.491, 0.34, 24.048], [4.732, 4.171, 24.702], [2.402, 5.645, 19.932], [3.619, 6.616, 26.227], [3.029, 4.155, 23.602], [3.872, 5.478, 22.208], [5.811, 7.767, 19.419], [8.654, 9.342, 25.126], [9.998, 0.876, 24.57], [3.355, 2.598, 19.202], [9.01, 2.472, 26.804], [9.885, 6.354, 19.466], [1.946, 5.71, 24.192], [4.566, 1.362, 25.251], [9.768, 7.934, 18.17], [4.076, 0.268, 22.769], [8.288, 1.0, 25.685], [7.333, 6.722, 20.823], [10.305, 9.377, 24.075], [8.412, 4.127, 25.9], [0.597, 3.559, 19.066], [1.572, 0.856, 22.507], [6.87, 1.544, 22.056], [2.569, 7.743, 24.983], [1.564, 9.674, 24.731], [1.517, 2.017, 18.322], [4.697, 1.088, 18.419], [3.866, 4.96, 18.534], [10.049, 1.208, 11.784], [4.754, 8.386, 15.292], [3.68, 10.335, 15.189], [1.1, 6.571, 15.793], [6.359, 0.055, 11.813], [8.856, 6.409, 13.243], [7.542, 7.434, 18.135], [8.969, 9.612, 17.041], [9.599, 6.392, 16.653], [7.868, 5.377, 17.851], [8.318, 0.758, 18.279], [6.94, 9.365, 20.354], [6.132, 2.56, 18.163], [5.476, 6.362, 14.784], [9.546, 9.181, 19.749], [2.384, 3.242, 15.093], [7.723, 10.266, 14.2], [4.0, 2.361, 16.335], [0.039, 2.744, 13.843], [9.985, 1.024, 15.119], [7.041, 9.102, 15.902], [4.853, 0.841, 20.423], [6.175, 2.524, 16.011], [7.339, 7.233, 14.491], [2.053, 7.694, 12.828], [2.018, 0.705, 19.898], [7.995, 3.057, 21.047], [5.981, 0.447, 16.742], [9.724, 4.148, 21.905]]}, "structure_after_r2SCAN": {"cell_angstrom": [10.5, 10.5, 32.0], "elements": "Si O O Si Si Si Si O O Si Si O Si O O O O O O Si O O Si O O O O Si O Si O Si O O O O O O Si O O O Si O Si O Si Si O Si O Si Si O O Si O O O O O O O Si O Si O O O O O O O O O O Hf O O O O O O Hf Hf O Hf Hf Hf Hf O Hf O O Hf Hf Hf O O O O O O Hf Hf O O O O O O O Hf O O Hf O O O O O Hf O Hf O O O O O O O Hf O Hf O Hf Hf O O O Hf O Hf Hf Bi O O Bi Bi O Bi O O O Bi Bi O O Bi O Bi O O O Bi Bi O Bi O O O Bi O O", "tags": "111001111100101010001101100110101000101010111000011100101001101101110101111211211211111112111211211121221121112122111221211122121221121121112211111111111111111111111111111111", "positions_angstrom": [[0.444, 2.5, 12.297], [3.939, 4.277, 10.533], [1.636, 5.757, 11.062], [3.596, 3.694, 6.535], [5.059, 10.08, 8.355], [7.21, 3.52, 12.368], [2.13, 6.112, 12.579], [6.432, 5.181, 16.56], [7.684, 2.082, 12.927], [0.937, 8.796, 13.244], [6.963, 6.134, 8.123], [6.933, 4.547, 8.413], [0.123, 10.368, 10.978], [4.485, 0.013, 5.145], [5.548, 3.574, 12.505], [4.47, 0.942, 7.659], [1.695, 0.022, 10.627], [0.477, 1.61, 7.802], [4.698, 9.013, 7.207], [1.615, 8.083, 6.994], [3.658, 5.524, 12.78], [10.215, 5.712, 9.3], [4.222, 6.594, 6.488], [0.061, 3.777, 11.336], [7.726, 3.634, 10.806], [10.227, 4.294, 7.144], [6.672, 10.283, 8.522], [5.102, 9.843, 11.295], [2.684, 4.923, 16.362], [5.058, 1.201, 6.142], [7.745, 4.684, 13.333], [3.952, 9.093, 5.744], [9.858, 10.341, 9.57], [4.401, 7.62, 5.207], [2.312, 8.982, 5.785], [0.42, 6.954, 6.922], [10.462, 7.974, 14.259], [8.428, 6.353, 7.42], [4.231, 3.072, 9.498], [5.656, 6.439, 7.231], [10.501, 9.058, 11.904], [4.059, 3.789, 8.083], [2.78, 1.04, 11.222], [3.334, 1.825, 9.932], [7.167, 3.231, 9.332], [4.502, 2.638, 5.691], [7.608, 0.792, 7.623], [0.862, 3.185, 7.619], [8.03, 2.126, 8.494], [6.552, 7.233, 11.017], [1.518, 10.13, 13.906], [0.712, 4.75, 10.184], [9.959, 5.845, 7.661], [2.048, 3.235, 6.519], [7.923, 7.487, 11.769], [10.395, 0.1, 8.056], [6.791, 7.118, 9.411], [1.39, 3.783, 9.046], [3.802, 5.15, 5.887], [4.494, 9.773, 9.79], [3.903, 0.175, 12.034], [8.996, 0.065, 7.194], [2.058, 2.169, 12.155], [4.732, 4.798, 11.808], [0.916, 9.347, 7.795], [7.009, 0.608, 13.094], [5.743, 2.536, 9.625], [5.41, 8.28, 11.57], [6.688, 1.162, 6.307], [1.275, 5.444, 13.769], [2.917, 7.122, 7.403], [5.894, 5.82, 11.435], [3.788, 7.985, 23.375], [2.28, 3.402, 22.17], [6.147, 5.493, 19.441], [7.408, 0.306, 27.017], [3.323, 8.845, 18.682], [3.356, 0.239, 17.74], [9.338, 6.083, 25.377], [7.233, 4.082, 22.451], [1.425, 2.025, 16.383], [10.602, 4.043, 24.636], [10.192, 1.556, 21.837], [6.509, 10.27, 22.137], [3.667, 1.629, 21.529], [10.627, 9.296, 22.289], [0.71, 0.094, 20.898], [3.311, 7.112, 21.686], [0.811, 2.494, 23.389], [5.936, 5.883, 25.887], [9.609, 7.177, 23.14], [6.3, 2.366, 24.003], [1.687, 8.121, 17.756], [4.248, 9.474, 25.845], [9.006, 8.125, 21.41], [11.002, 5.944, 24.02], [8.274, 7.661, 24.671], [5.344, 9.482, 18.836], [5.746, 0.812, 14.067], [8.756, 1.613, 16.546], [7.32, 4.884, 26.861], [4.486, 7.225, 18.338], [1.04, 7.584, 25.141], [6.168, 9.925, 25.827], [1.034, 5.005, 20.649], [7.658, 8.715, 22.917], [8.082, 2.749, 24.927], [5.315, 7.542, 21.176], [4.788, 2.783, 22.716], [6.726, 6.35, 24.032], [2.66, 2.546, 24.762], [10.669, 1.059, 19.026], [3.412, 0.618, 24.59], [6.734, 7.954, 25.997], [2.665, 8.664, 20.498], [6.364, 5.855, 22.15], [1.454, 6.361, 22.15], [7.053, 0.338, 24.21], [5.294, 4.17, 24.864], [2.907, 5.697, 20.077], [4.182, 6.614, 26.389], [3.582, 4.145, 23.78], [4.426, 5.416, 22.341], [6.305, 7.806, 19.482], [9.217, 9.34, 25.288], [10.561, 0.874, 24.732], [3.807, 2.566, 19.206], [9.573, 2.47, 26.966], [10.336, 6.407, 19.809], [2.509, 5.709, 24.354], [5.128, 1.36, 25.413], [10.258, 7.738, 18.252], [4.623, 0.218, 22.924], [8.85, 0.999, 25.848], [7.785, 6.65, 20.906], [10.869, 9.388, 24.234], [8.974, 4.126, 26.062], [1.199, 3.645, 19.168], [2.106, 0.84, 22.721], [7.394, 1.538, 22.192], [3.132, 7.742, 25.145], [2.127, 9.673, 24.893], [1.921, 1.985, 18.46], [5.142, 1.084, 18.618], [4.159, 5.04, 18.5], [10.137, 1.197, 11.767], [5.532, 8.252, 15.348], [4.299, 10.553, 15.461], [1.522, 6.738, 15.724], [6.486, 0.119, 11.62], [9.157, 6.383, 13.062], [7.967, 7.372, 18.178], [9.675, 9.456, 17.167], [10.295, 6.344, 16.78], [7.831, 5.231, 18.16], [8.786, 0.397, 18.382], [7.44, 9.308, 20.5], [6.502, 2.537, 18.146], [5.933, 6.23, 14.802], [10.023, 9.163, 19.861], [2.622, 3.31, 15.052], [8.089, 10.146, 13.822], [4.277, 2.24, 15.974], [0.155, 2.688, 13.872], [10.438, 0.924, 15.158], [7.64, 8.998, 15.617], [5.346, 0.86, 20.591], [6.717, 2.41, 16.045], [7.882, 7.021, 14.657], [2.134, 7.732, 12.771], [2.392, 0.785, 20.111], [8.559, 3.027, 21.193], [6.054, 0.372, 16.67], [10.245, 4.125, 22.056]]}, "run_times": ["melt and quench of 2 cells with the learned potential PET-MAD, 64 runs (174 atoms): 2,103 to 5,799 s each on 4 vCPUs (AMD EPYC, Intel Xeon).", "r²SCAN relaxation, 127 runs (174 atoms): 125 to 728 s each on 16 vCPUs (AMD EPYC, Intel Xeon).", "HSE06 single point, 4 runs (174 atoms): 515 to 901 s each on 16 vCPUs (AMD EPYC)."]}